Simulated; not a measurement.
{"formula": "AgInS2", "space_group": "Pmn2_1", "property": "Bader charges", "method": {"name": "r²SCAN+rVV10, with Bader's analysis of the density", "program": "our DFT code", "known_error": "In our tests on over 100 crystals, our DFT code's and VASP's mean charges of an element differed by 0.01 e in the median, and by about 0.3 e at most, in perchlorates, where our DFT code's match a calculation with all the electrons."}, "notes": ["Sites are numbered by element in the order of the structure's list, and are given only where an element's atoms differ by 0.05 e or more.", "A Bader charge is not an oxidation state: in a salt it's usually smaller, and in an alloy it also counts how the atoms share the space.", "Our own script averages the atoms' charges, and gives any maximum of the density on a bond between two like atoms of a non-metal or metalloid to those atoms.", "Electrons between the atoms, as in an electride, count as an atom's unless the density has a maximum there.", "The remaining notes are on the crystal's structure and ground state.", "r²SCAN+rVV10 puts Cu's and Ag's filled d levels too high, so such a compound's gap is typically 0.6 to 1.1 eV too narrow, and can close."], "values": {"mean_charges_e": {"Ag": 0.42, "In": 1.31, "S": -0.86}, "charges_of_unlike_sites_e": {"S1": -0.92, "S2": -0.8}, "mean_basin_volumes_Å3": {"Ag": 22.3, "In": 19.7, "S": 28.1}}, "structure": {"cell": {"a": 4.116, "b": 8.256, "c": 5.773}, "sites": [["Ag", "2a", 0, 0.1149, 0], ["In", "2a", 0, 0.637, 0.0241], ["S", "2a", 0, 0.3791, 0.2643], ["S", "2a", 0, 0.8731, 0.2579]], "relaxed_in": "r²SCAN+rVV10", "starting_structure": "a calculated one from the Alexandria database"}, "ground_state": {"method": "r²SCAN+rVV10", "program": "our DFT code", "energy_above_hull_meV_per_atom": 84, "magnetic_order": "none"}, "notes_on_the_results": {"notes": ["The remaining notes are on the crystal's structure and ground state.", "The crystal lies 84 meV per atom above another structure of this formula, a measured one (COD 1509402) in space group I-42d."]}, "run_times": {"this_property": ["Our DFT code, r²SCAN+rVV10 single point with Bader charges (8 atoms, 480 k-points): 13 s on 16 vCPUs (AMD EPYC)."]}}